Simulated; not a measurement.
{"formula": "Nd2AlVO6", "space_group": "P2_1/c", "property": "band gap", "method": {"name": "HSE06, without phonons or spin–orbit coupling", "program": "our DFT code", "known_error": "In our tests on seven magnetic oxides of Ti or V, HSE06's gap was 0.9 to 2.2 eV wider than the measured one."}, "notes": ["Real 4f levels can lie within the gap, and absorb light below it.", "Excitations within a partly filled d shell can absorb light far below this gap.", "Coordinates of k are in the reciprocal axes of the conventional cell.", "The remaining notes are on the crystal's structure and ground state.", "Nd is calculated as trivalent, with its 4f electrons held in the core, so their moment and levels are left out. Its PAW file is pslibrary's, regenerated with an added f projector that was set by agreement with VASP.", "r²SCAN+U can choose the wrong magnetic order, or give one to a crystal that really has none."], "values": {"band_gap_eV": 2.94, "gap_type": "indirect, but nearly direct", "valence_top_at": "zone-boundary point k = (0, 0, 0.5)", "conduction_bottom_at": "Γ", "least_direct_gap_eV": 2.96, "least_direct_gap_at": "zone-boundary point k = (0, 0, 0.5)", "sizes_of_the_largest_moments_within_atomic_spheres_μB": {"V": 1.5}}, "structure": {"cell": {"a": 5.383, "b": 5.407, "c": 9.443, "beta": 124.67}, "sites": [["Nd", "4e", 0.2422, 0.0359, 0.7498], ["Al", "2a", 0, 0, 0], ["V", "2d", 0.5, 0, 0.5], ["O", "4e", 0.1728, 0.2222, 0.4601], ["O", "4e", 0.2377, 0.7128, 0.4608], ["O", "4e", 0.3134, 0.0139, 0.2394]], "relaxed_in": "r²SCAN+U (U = 1 eV on V)", "starting_structure": "a calculated one from the Alexandria database"}, "ground_state": {"method": "r²SCAN+U", "program": "our DFT code", "energy_above_hull_meV_per_atom": 11, "band_gap_eV": 1.4, "magnetic_order_without_4f_moments": "antiferromagnetic"}, "run_times": {"this_property": ["Our DFT code, HSE06 single point with band energies (20 atoms, 36 k-points, bands at 7 k-points, spin-polarised): 6.0 min on 16 vCPUs (AMD EPYC)."]}}